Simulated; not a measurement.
{"formula": "Hf2Pd2Au", "space_group": "Cmcm", "property": "Mössbauer parameters", "of": {"nucleus": "197Au"}, "method": {"name": "r²SCAN", "program": "dft", "known_error": "Those of linear gold(I) were 11 to 38% too small, and those of square-planar gold(III) up to 1.9 mm/s off, most of all where the measured one is near zero."}, "notes": ["Spin–orbit coupling is left out, which can move the gradients at and beside Hf and Au. In our tests it moved some heavy elements' by next to nothing, and Bi's in Bi₂Se₃ by over half.", "The line was fitted to shifts from −1.47 to +2.45 mm/s, so one outside that range may be further off."], "values": {"sites": {"Au": {"isomer_shift_mm_per_s": null, "quadrupole_splitting_mm_per_s": -1.39, "Vzz_1e21_V_per_m2": -13.1, "asymmetry": 0.07, "Vzz_axis": "along a (towards a neighbouring Pd)"}}}, "structure": {"cell": {"a": 14.872, "b": 4.927, "c": 4.881}, "sites": [["Hf", "8g", 0.1132, 0.2372, 0.25], ["Pd", "8g", 0.1975, 0.7317, 0.25], ["Au", "4c", 0, 0.71, 0.25]], "relaxed_in": "r²SCAN", "starting_structure": "a calculated one, made by putting other elements into a structure from the Materials Project or the Crystallography Open Database and relaxing it with the learned potential PET-OMat"}, "ground_state": {"method": "r²SCAN", "program": "dft", "energy_above_hull_meV_per_atom": 33, "magnetic_order": "none"}, "notes_on_the_results": {"notes": ["The parameters are for atoms at rest. Velocities are for the γ ray of 77.3 keV. The splitting has the sign of eQVzz, for the ground level's tabulated quadrupole moment Q of +547 mb (Stone, IAEA, INDC(NDS)-0833, 2021).", "At Au the isomer shift comes out as +4.72 mm/s.", "By Löwdin's projections in the DFT code, Au's d orbitals hold 9.49 electrons, and dxy + dx²−y² − (dxz + dyz)/2 − dz² is −0.01, with z along the axis of Vzz. These counts move charge from anions to cations, so they compare only between sites with like neighbours, and to about 0.03 electron. A positive imbalance makes Vzz more positive, but uneven p orbitals, which aren't counted, often outweigh it.", "The isomer shift is against a source in Pt, from the density at the nucleus by a straight line that is fitted to the measured shifts of 12 sites. It misses those by nearly a fifth of their range, so the shift isn't given as a value."]}, "run_times": {"this_property": ["r²SCAN single point with electric field gradients (10 atoms, 2,304 k-points): 1.7 min on 16 vCPUs (Intel Xeon).", "r²SCAN single point with electric field gradients on a coarser k-mesh as a check (10 atoms, 972 k-points): 2.0 min on 4 vCPUs (Intel Xeon).", "r²SCAN single point (10 atoms, 480 k-points): 52 s on 4 vCPUs (AMD EPYC).", "Together these used 38 vCPU-minutes."]}}